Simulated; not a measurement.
{"formula": "CrTh2N3", "space_group": "Immm", "property": "Bader charges", "method": {"name": "r²SCAN, with Bader's analysis of the density", "program": "our DFT code", "known_error": "In our tests on over 100 crystals, our DFT code's and VASP's mean charges of an element differed by 0.01 e in the median, and by about 0.3 e at most, in perchlorates, where our DFT code's match a calculation with all the electrons."}, "notes": ["Sites are numbered by element in the order of the structure's list, and are given only where an element's atoms differ by 0.05 e or more.", "A Bader charge is not an oxidation state: in a salt it's usually smaller, and in an alloy it also counts how the atoms share the space.", "Our own script averages the atoms' charges, and gives any maximum of the density on a bond between two like atoms of a non-metal or metalloid to those atoms.", "Electrons between the atoms, as in an electride, count as an atom's unless the density has a maximum there.", "The values leave out spin–orbit coupling.", "The remaining notes are on the crystal's structure and ground state.", "r²SCAN can give a metal moments that are too large, or that the real one lacks, and can choose the wrong order."], "structure": {"cell": {"a": 3.53, "b": 3.886, "c": 12.808}, "sites": [["Cr", "2a", 0, 0, 0], ["Th", "4i", 0, 0, 0.3563], ["N", "2d", 0.5, 0, 0.5], ["N", "4i", 0, 0, 0.1666]], "relaxed_in": "r²SCAN", "starting_structure": "a calculated one from the Materials Project"}, "values": {"mean_charges_e": {"Cr": 0.89, "Th": 2.23, "N": -1.78}, "charges_of_unlike_sites_e": {"N1": -1.75, "N2": -1.8}, "mean_basin_volumes_Å3": {"Cr": 12.2, "Th": 18.6, "N": 12.8}}, "ground_state": {"method": "r²SCAN", "program": "our DFT code", "energy_above_hull_meV_per_atom": 0, "magnetic_order": "antiferromagnetic"}, "run_times": {"this_property": ["Our DFT code, r²SCAN single point with Bader charges (12 atoms, 525 k-points, spin-polarised): 22 s on 16 vCPUs (AMD EPYC)."]}}